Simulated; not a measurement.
{"formula": "CsRb2BiCl6", "space_group": "P2_1/c", "property": "electric field gradients and quadrupole couplings", "method": {"name": "r²SCAN+rVV10", "program": "dft", "known_error": "In our tests on 74 crystals, 83 quadrupole couplings of various elements lay typically 10% from the measured ones, and within 25% four times in five, though small ones can be far off."}, "notes": ["The gradients are for atoms at rest. Vzz is the tensor's principal value of largest size. A coupling is the size of eQVzz/h, for the isotope's tabulated quadrupole moment Q (Stone, IAEA, INDC(NDS)-0833, 2021, and for Bi arXiv:2503.19488). A site's number counts its element's sites in the structure's order. The gradients are calculated with harder PAW data than usual, which can change the gradients at elements other than Bi by about a tenth.", "Spin–orbit coupling is left out, which can move the gradients at and beside Bi. In our tests it moved some heavy elements' by next to nothing, and Bi's in Bi₂Se₃ by over half.", "The remaining notes are on the crystal's structure and ground state.", "Without spin–orbit coupling, the gap in r²SCAN+rVV10 of a compound of Pb, Bi or Po can be far wider than the real one, as it is in PbTe and Bi₂Te₃.", "With spin–orbit coupling a gap in r²SCAN+rVV10 is usually too narrow, so it needn't be nearer the real one than the gap without."], "caution": "Some of these results are doubtful; see the notes after them.", "values": {"sites": {"Cs": {"Vzz_1e21_V_per_m2": 5.99, "asymmetry": 0.96, "isotope": "133Cs", "quadrupole_coupling_size_MHz": 0.497, "highest_NQR_line_MHz": 0.096}, "Rb": {"Vzz_1e21_V_per_m2": 3.16, "asymmetry": 0.43, "isotope": "87Rb", "quadrupole_coupling_size_MHz": 10.2, "highest_NQR_line_MHz": 5.26}, "Bi": {"Vzz_1e21_V_per_m2": -4.18, "asymmetry": 0.83, "Vzz_axis": "towards a neighbouring Cl", "isotope": "209Bi", "quadrupole_coupling_size_MHz": 42.7, "highest_NQR_line_MHz": 6.7}, "Cl1": {"Vzz_1e21_V_per_m2": 8.56, "asymmetry": 0.16, "isotope": "35Cl", "quadrupole_coupling_size_MHz": 16.9, "highest_NQR_line_MHz": 8.49}, "Cl2": {"Vzz_1e21_V_per_m2": 8.25, "asymmetry": 0.16, "isotope": "35Cl", "quadrupole_coupling_size_MHz": 16.3, "highest_NQR_line_MHz": 8.19}, "Cl3": {"Vzz_1e21_V_per_m2": 9.33, "asymmetry": 0.17, "isotope": "35Cl", "quadrupole_coupling_size_MHz": 18.4, "highest_NQR_line_MHz": 9.26}}}, "structure": {"cell": {"a": 7.711, "b": 8.499, "c": 13.799, "beta": 129.19}, "sites": [["Cs", "2a", 0, 0, 0], ["Rb", "4e", 0.2714, 0.0797, 0.7372], ["Bi", "2d", 0.5, 0, 0.5], ["Cl", "4e", 0.1161, 0.0865, 0.2742], ["Cl", "4e", 0.2632, 0.6638, 0.0502], ["Cl", "4e", 0.4515, 0.239, 0.097]], "relaxed_in": "r²SCAN+rVV10", "starting_structure": "a calculated one from the Alexandria database"}, "ground_state": {"method": "r²SCAN+rVV10", "program": "dft", "energy_above_hull_meV_per_atom": 35, "magnetic_order": "none"}, "notes_on_the_results": {"notes": ["By Löwdin's projections, Bi's p orbital along the axis of Vzz holds 0.61 electrons, and the two across it 0.60 each on average. These counts move charge from anions to cations, so they compare only between sites with like neighbours, and to about 0.03 electron. In our tests an imbalance of under 0.2 electron followed the gradient poorly.", "Where the asymmetry is near 1, Vzz's sign and axis say little."]}, "run_times": {"this_property": ["r²SCAN+rVV10 single point with electric field gradients (20 atoms, 60 k-points, 800 eV cutoff): 64 s on 16 vCPUs (Intel Xeon).", "r²SCAN+rVV10 single point (20 atoms, 60 k-points): 25 s on 16 vCPUs (Intel Xeon).", "Together these used 24 vCPU-minutes."]}}